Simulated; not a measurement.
{"formula": "SrTiO3", "space_group": "Pm-3m", "property": "a dopant's or impurity's charge states, levels and formation energy", "of": {"defect": "interstitial Ni"}, "series": ["Guests between the atoms in SrTiO3 (Pm-3m)", "Ni between the atoms in different crystals"], "results": {"r²SCAN": {"method": {"name": "r²SCAN supercell at one k-point, searched from several starting structures in PBEsol, corrected for its size, and set against HSE06's band edges, with the energies of the states that are stable or nearly so from a larger supercell of 130 atoms", "program": "VASP 6.6.1 for the supercells and the alignment of the band edges, and our DFT code for the host's permittivities, gap in HSE06 and competing phases, with our own scripts for the search, the relaxations and the size correction", "known_error": "As it's run here, against 10 measured levels of interstitials (all in Si or Ge), this method was 0.08 eV off on average, or 7% of the gap (18% at worst), where guessing mid-gap is 27% off. Any that it didn't find in the gap (2) count as at its edge. That passed our mark. The tests of the method as it's run here weren't blind: the calculation, and our rules for which values count, were refined after results on those cases had been seen, though nothing was fitted to them. Formation energies were checked only for 8 interstitial 3d metals in Si, and were 0.43 eV (16%) from measured ones on average, and mostly too low.", "formation_energies": "They are VASP's, all lowered by 0.15 eV, which is our DFT code's difference from it on single points at a charge of +2, each with its own elements. That is because VASP's PAW files here are lighter. At a charge of +4 the shifted energy still lies about 0.13 eV above our DFT code's."}, "values": {"host_band_gap_in_HSE06_eV": 3.33, "stable_charges": [4, 3, 2, 1, 0], "further_charges_may_be_stable": true, "transition_levels": [{"charges": "+4/+3", "above_valence_band_eV": 0.64, "below_conduction_band_eV": 2.7}, {"charges": "+3/+2", "above_valence_band_eV": 0.9, "below_conduction_band_eV": 2.44}, {"charges": "+2/+1", "rests_on": "the carrier's orbital in the distorted cell without it, which avoids self-interaction", "above_valence_band_eV": 2.56, "below_conduction_band_eV": 0.77, "kind": "electron localised at the defect"}, {"charges": "+1/0", "above_valence_band_eV": null, "below_conduction_band_eV": null}], "formation_energy_with_fermi_level_at_valence_band_top_eV": {"+4": -3.65, "+3": -3.01, "+2": -2.12, "+1": 0.44, "0": null}, "formation_energy_with_fermi_level_in_mid_gap_eV": 1.22, "growth_for_these_energies": {"favours_the_defect": "most", "chemical_potentials_from_elements_at_0_K_eV": {"Ni": 0.0}, "in_equilibrium_with": ["elemental Ni"]}, "unpaired_electrons": {"+4": 2, "+3": 1, "+2": 0, "+1": 1}, "capture_of_a_carrier": {"charge_before": 3, "captures": "electron", "zero_phonon_line_eV": 2.44, "relaxation_energy_eV": 0.8, "mean_phonon_energy_meV": 79, "huang_rhys_factor": 10.1, "classical_barrier_to_nonradiative_capture_eV": 0.84, "emission_peak_if_radiative_eV": 1.64, "emission_width_at_300_K_eV": 0.62}}, "bader_charges": {"method": "Bader's partition of r²SCAN's density in our DFT code, on VASP's structures and spins, in units of e. They are usually much smaller than formal charges.", "by_the_cell's_charge": {"+4": {"guest": 1.2, "nearest_neighbours": [{"element": "O", "count": 4, "mean_charge": -1.11, "in_the_perfect_crystal": -1.32}]}, "+3": {"guest": 1.16, "nearest_neighbours": [{"element": "O", "count": 4, "mean_charge": -1.17, "in_the_perfect_crystal": -1.32}]}, "+2": {"guest": 0.94, "nearest_neighbours": [{"element": "O", "count": 4, "mean_charge": -1.23, "in_the_perfect_crystal": -1.32}]}}}, "second_code": {"method": "Our DFT code repeated the stable states in r²SCAN as single points on VASP's structures and spins, with its own PAW files and its own energies of the elements. It then searched each for a lower electronic state, with the spin free and the atoms held. The structures, the band edges, any change in a larger supercell and any hydrogen-like estimate are taken from the first calculation, so those aren't checked. For a localised carrier only the closed shell at its structure was repeated, since its energy is taken from that.", "levels_above_valence_band": {"(+4/+3)": {"VASP_eV": 0.64, "dft_eV": 0.67, "difference_as_percent_of_the_gap": 1.1}, "(+3/+2)": {"VASP_eV": 0.9, "dft_eV": 0.98, "difference_as_percent_of_the_gap": 2.7}, "(+2/+1)": {"VASP_eV": 2.56, "dft_eV": 2.63, "difference_as_percent_of_the_gap": 2.2}}, "formation_energy_from_the_elements_in_mid_gap": {"dft_eV": 1.22, "difference_as_percent": -11.0}, "search_by_charge": {"+4": "It found no state more than 0.05 eV lower.", "+3": "It found no state more than 0.05 eV lower.", "+2": "It found no state more than 0.05 eV lower."}}, "g0w0": {"method": "Our DFT code ran G₀W₀ from r²SCAN, without spin–orbit coupling, on the host's own cell, with a k-mesh of 4×4×4, and on the defect's closed shells, with the supercell's 60 sites and one k-point. A closed shell's quasiparticle gives the level with the atoms held, and our own code corrects that for the cell's size, taking its charge as a point. VASP's energy of the relaxation that follows is added where an electron leaves, and subtracted where one arrives. A level that takes several electrons at once is the mean of its steps. These levels weren't converged in the cell's size or checked against measurements, and a d or f level can depend strongly on the functional from which G₀W₀ starts.", "host's_gap_eV": 3.41, "levels": {"(+3/+2)": {"r²SCAN's_level_as_percent_of_HSE06's_gap": 27, "G₀W₀'s_level_above_its_valence_band_eV": 0.56, "as_percent_of_its_gap": 16, "steps": [{"from_charge": 2, "to_charge": 3, "G₀W₀'s_level_with_the_atoms_held_eV": 0.05, "r²SCAN's_relaxation_energy_eV": 0.54, "change_in_a_larger_supercell_eV": -0.03}]}}}}, "HSE06": {"method": {"name": "HSE06 supercell at one k-point, with the atoms relaxed from where r²SCAN left them after a search in PBEsol, and also from where the other hybrid did, and corrected for its size, with r²SCAN's changes of energy in a larger supercell of 130 atoms", "program": "Our DFT code, after the semilocal runs in VASP 6.6.1, with our own scripts for the search, the relaxations and the size correction", "known_error": "As it's run here, against 9 measured levels of interstitials (all in Si or Ge), this method was 0.13 eV off on average, or 12% of the gap (28% at worst), where guessing mid-gap is 26% off. Any that it didn't find in the gap (2) count as at its edge. That missed our pass mark, since it lacked over a fifth of the levels. It gave no value for 1 more. The tests of the method as it's run here weren't blind: the calculation, and our rules for which values count, were refined after results on those cases had been seen, though nothing was fitted to them."}, "values": {"host_band_gap_eV": 3.33, "stable_charges": [4, 3, 2, 1, 0], "further_charges_may_be_stable": true, "transition_levels": [{"charges": "+4/+3", "above_valence_band_eV": 0.34, "below_conduction_band_eV": 3.0}, {"charges": "+3/+2", "above_valence_band_eV": 0.57, "below_conduction_band_eV": 2.76}, {"charges": "+2/+1", "above_valence_band_eV": 2.67, "below_conduction_band_eV": 0.66}, {"charges": "+1/0", "above_valence_band_eV": null, "below_conduction_band_eV": null}], "capture_of_a_carrier": {"charge_before": 1, "captures": "hole", "zero_phonon_line_eV": 2.67, "relaxation_energy_eV": 1.5, "mean_phonon_energy_meV": 64, "huang_rhys_factor": 23.5, "classical_barrier_to_nonradiative_capture_eV": 0.23, "emission_peak_if_radiative_eV": 1.17, "emission_width_at_300_K_eV": 0.79}}}, "DD-RSH-CAM": {"method": {"name": "DD-RSH-CAM supercell at one k-point, with the atoms relaxed from where r²SCAN left them after a search in PBEsol, and also from where the other hybrid did, and corrected for its size, with r²SCAN's changes of energy in a larger supercell of 130 atoms", "program": "Our DFT code, after the semilocal runs in VASP 6.6.1, with our own scripts for the search, the relaxations and the size correction", "known_error": "As it's run here, against 9 measured levels of interstitials (all in Si or Ge), this method was 0.23 eV off on average, or 20% of the gap (54% at worst), and mostly too high, where guessing mid-gap is 26% off. Any that it didn't find in the gap (2) count as at its edge. That missed our pass mark, since it lacked over a fifth of the levels. It gave no value for 1 more. The tests of the method as it's run here weren't blind: the calculation, and our rules for which values count, were refined after results on those cases had been seen, though nothing was fitted to them."}, "values": {"host_band_gap_eV": 4.27, "stable_charges": [4, 3, 2, 1, 0], "further_charges_may_be_stable": true, "transition_levels": [{"charges": "+4/+3", "above_valence_band_eV": 0.98, "below_conduction_band_eV": 3.29}, {"charges": "+3/+2", "above_valence_band_eV": 1.07, "below_conduction_band_eV": 3.2}, {"charges": "+2/+1", "above_valence_band_eV": 3.15, "below_conduction_band_eV": 1.12}, {"charges": "+1/0", "above_valence_band_eV": 3.91, "below_conduction_band_eV": 0.36}], "capture_of_a_carrier": {"charge_before": 1, "captures": "hole", "zero_phonon_line_eV": 3.15, "relaxation_energy_eV": 1.52, "mean_phonon_energy_meV": 66, "huang_rhys_factor": 23.1, "classical_barrier_to_nonradiative_capture_eV": 0.43, "emission_peak_if_radiative_eV": 1.63, "emission_width_at_300_K_eV": 0.81}}}}, "formation_energy_from_the_elements_in_mid_gap": {"about": "The guest comes from its element at 0 K, and any atom that it replaces returns to its own, so no compound limits their chemical potentials. The Fermi level is in the middle of HSE06's gap, and each method has its own lowest charge there. The elements have r²SCAN's structures and magnetic orders in each method, but for weak moments and moves worth under 0.05 eV, and any change that r²SCAN found in a larger supercell is added in each. Unless it's noted otherwise, the r²SCAN and rev-vdW-DF2 values are VASP's, shifted by our DFT code's difference from it on single points in r²SCAN. The HSE06 value comes from the same code and supercells as its levels, with no dispersion forces. The rev-vdW-DF2 value comes from single points in VASP on r²SCAN's structures and spins, at each charge within 0.5 eV of the lowest in r²SCAN. HSE06's and rev-vdW-DF2's formation energies haven't been checked against measurements. HSE06's value rests on elemental Ni, and a hybrid is poorly suited to a magnetic metal.", "r²SCAN": {"program": "VASP, shifted towards our DFT code", "charge": 2, "energy_eV": 1.22}, "HSE06": {"program": "our DFT code", "charge": 2, "energy_eV": 0.59, "by_charge_with_fermi_level_at_valence_band_top_eV": {"+4": -3.65, "+3": -3.31, "+2": -2.74, "+1": -0.07}}, "rev-vdW-DF2": {"program": "VASP, shifted towards our DFT code", "charge": 2, "energy_eV": 1.54}, "agreement": {"on_the_sign": "they agree", "spread_eV": 0.95, "spread_as_percent_of_the_mean_size": 85}}, "explaining_quantities": {"about": "These are for the first supercell, and the charges that came out stable, except those whose energy is only an estimate. Each functional relaxes from the last one's structure, and stops once it's predicted to gain under 8 meV more (16 in r²SCAN, after its first step), so distances may be a few hundredths of an Å off its own minimum, or still the last one's. One k-point can split bonds that should be equal, by as much as 6% for a soft centre in a narrow gap, and so a splitting of that size doesn't show a real distortion. A guest's move off its site may be false too. Orbitals are Kohn–Sham ones at the supercell's one k-point, which misses the band edges, and count from that functional's own valence-band top with no correction for the cell's charge, so they aren't transition levels. The nearest atoms needn't all be bonded.", "host_band_edges_on_r²SCAN's_structure_with_the_mean_potentials_aligned": {"r²SCAN": {"valence_band_top_eV": 0.0, "conduction_band_bottom_eV": 2.24}, "HSE06": {"valence_band_top_eV": -0.7, "conduction_band_bottom_eV": 2.63}}, "r²SCAN": {"moments_and_shares": "within VASP's atomic spheres", "by_charge": {"+4": {"nearest_atoms_Å": {"O": [1.79, 1.79, 1.79, 1.79]}, "largest_move_of_a_host_atom_Å": 0.54, "the_cell's_moment_μB": 2, "moment_on_the_guest_μB": 0.57, "highest_filled_orbital": {"eV": -0.29, "percent_on_the_guest": 4}, "lowest_empty_orbital": {"eV": 0.05, "percent_on_the_guest": 30}}, "+3": {"nearest_atoms_Å": {"O": [1.77, 1.77, 1.85, 1.85]}, "largest_move_of_a_host_atom_Å": 0.54, "the_cell's_moment_μB": 1, "moment_on_the_guest_μB": 0.52, "highest_filled_orbital": {"eV": -0.13, "percent_on_the_guest": 18}, "lowest_empty_orbital": {"eV": 0.35, "percent_on_the_guest": 53}}, "+2": {"no_atom_moved_in_this_functional": true, "nearest_atoms_Å": {"O": [1.86, 1.86, 1.86, 1.86]}, "largest_move_of_a_host_atom_Å": 0.53, "the_cell's_moment_μB": 0, "highest_filled_orbital": {"eV": 0.27, "percent_on_the_guest": 62}, "lowest_empty_orbital": {"eV": 2.57, "percent_on_the_guest": 0}}, "+1": {"nearest_atoms_Å": {"O": [1.98, 1.98, 1.98, 1.98], "Sr": [2.45, 2.45]}, "largest_move_of_a_host_atom_Å": 0.5, "percent_of_the_trapped_carrier_on_the_guest": 64}}}, "HSE06": {"moments_and_shares": "Hirshfeld's and Voronoi's, in our DFT code", "by_charge": {"+4": {"nearest_atoms_Å": {"O": [1.75, 1.75, 1.83, 1.84]}, "largest_move_of_a_host_atom_Å": 0.58, "the_cell's_moment_μB": 2, "moment_on_the_guest_μB": 0.7, "highest_filled_orbital": {"eV": -0.31, "percent_on_the_guest": 1}, "lowest_empty_orbital": {"eV": 1.46, "percent_on_the_guest": 0}}, "+3": {"nearest_atoms_Å": {"O": [1.75, 1.75, 1.84, 1.84]}, "largest_move_of_a_host_atom_Å": 0.56, "the_cell's_moment_μB": 1, "moment_on_the_guest_μB": 0.69, "highest_filled_orbital": {"eV": -0.23, "percent_on_the_guest": 1}, "lowest_empty_orbital": {"eV": 1.72, "percent_on_the_guest": 59}}, "+2": {"nearest_atoms_Å": {"O": [1.85, 1.85, 1.85, 1.85]}, "largest_move_of_a_host_atom_Å": 0.53, "the_cell's_moment_μB": 0, "highest_filled_orbital": {"eV": -0.1, "percent_on_the_guest": 18}, "lowest_empty_orbital": {"eV": 3.72, "percent_on_the_guest": 0}}, "+1": {"nearest_atoms_Å": {"O": [2.0, 2.01, 2.01, 2.01], "Sr": [2.46, 2.46]}, "largest_move_of_a_host_atom_Å": 0.51, "the_cell's_moment_μB": 1, "moment_on_the_guest_μB": 0.88, "highest_filled_orbital": {"eV": 1.01, "percent_on_the_guest": 44}, "lowest_empty_orbital": {"eV": 3.77, "percent_on_the_guest": 1}}}}, "DD-RSH-CAM": {"moments_and_shares": "Hirshfeld's and Voronoi's, in our DFT code", "by_charge": {"+4": {"nearest_atoms_Å": {"O": [1.76, 1.76, 1.82, 1.82]}, "largest_move_of_a_host_atom_Å": 0.61, "the_cell's_moment_μB": 2, "moment_on_the_guest_μB": 1.11, "highest_filled_orbital": {"eV": -0.32, "percent_on_the_guest": 0}, "lowest_empty_orbital": {"eV": 2.8, "percent_on_the_guest": 0}}, "+3": {"nearest_atoms_Å": {"O": [1.76, 1.76, 1.82, 1.82]}, "largest_move_of_a_host_atom_Å": 0.58, "the_cell's_moment_μB": 1, "moment_on_the_guest_μB": 1.12, "highest_filled_orbital": {"eV": -0.24, "percent_on_the_guest": 0}, "lowest_empty_orbital": {"eV": 3.43, "percent_on_the_guest": 40}}, "+2": {"nearest_atoms_Å": {"O": [1.84, 1.84, 1.85, 1.84]}, "largest_move_of_a_host_atom_Å": 0.54, "the_cell's_moment_μB": 0, "highest_filled_orbital": {"eV": -0.2, "percent_on_the_guest": 2}, "lowest_empty_orbital": {"eV": 4.67, "percent_on_the_guest": 0}}, "+1": {"nearest_atoms_Å": {"O": [2.0, 2.0, 2.0, 2.0], "Sr": [2.46, 2.46]}, "largest_move_of_a_host_atom_Å": 0.51, "the_cell's_moment_μB": 1, "moment_on_the_guest_μB": 0.94, "highest_filled_orbital": {"eV": 0.58, "percent_on_the_guest": 85}, "lowest_empty_orbital": {"eV": 4.71, "percent_on_the_guest": 1}}, "0": {"nearest_atoms_Å": {"O": [1.99, 2.0, 2.01, 2.04], "Sr": [2.46, 2.47]}, "largest_move_of_a_host_atom_Å": 0.51, "the_cell's_moment_μB": 0, "moment_on_the_guest_μB": -0.93, "highest_filled_orbital": {"eV": 2.39, "percent_on_the_guest": 2}, "lowest_empty_orbital": {"eV": 4.82, "percent_on_the_guest": 0}}}}}, "structure": {"host": {"relaxed_in": "r²SCAN", "relaxed_by": "our DFT code", "cell": {"a": 3.907}, "sites": [["Sr", "1a", 0, 0, 0], ["Ti", "1b", 0.5, 0.5, 0.5], ["O", "3c", 0, 0.5, 0.5]], "starting_structure": "a measured one from the Crystallography Open Database"}, "defect_in_r²SCAN": {"supercell_vectors_Å": [[3.907, 7.813, 3.907], [3.907, 3.907, -7.813], [-3.907, 7.813, -3.907]], "the_16_nearest_atoms_from_the_guest_by_charge_Å": {"+4": [["O", 0.02, 1.79, -0.01], ["O", -0.02, -1.79, 0.01], ["O", -0.03, 0.0, 1.79], ["O", 0.03, 0.0, -1.79], ["Sr", 2.49, 0.01, 0.02], ["Sr", -2.49, -0.01, -0.03], ["Ti", 0.02, 2.03, 2.04], ["Ti", -0.02, -2.03, -2.04], ["Ti", 0.01, -2.04, 2.05], ["Ti", -0.02, 2.04, -2.05], ["O", -1.94, 1.93, 1.9], ["O", 1.94, -1.93, -1.9], ["O", 1.95, -1.9, 1.92], ["O", -1.95, 1.91, -1.93], ["O", 1.96, 1.9, 1.93], ["O", -1.96, -1.9, -1.93]], "+3": [["O", 0.0, 0.0, -1.77], ["O", 0.0, 0.0, 1.77], ["O", 0.04, -1.85, 0.01], ["O", -0.04, 1.85, -0.01], ["Sr", -2.49, -0.03, -0.01], ["Sr", 2.5, 0.03, 0.01], ["Ti", 0.02, 2.03, 2.01], ["Ti", -0.02, -2.04, -2.01], ["Ti", -0.01, 2.04, -2.02], ["Ti", 0.01, -2.04, 2.02], ["O", 1.97, 1.91, 1.88], ["O", -1.96, -1.91, -1.89], ["O", -1.97, -1.94, 1.9], ["O", 1.97, 1.94, -1.9], ["O", -1.94, 1.91, 1.96], ["O", 1.94, -1.91, -1.96]], "+2": [["O", 0.01, 0.0, 1.86], ["O", -0.01, 0.01, -1.86], ["O", -0.09, 1.86, -0.01], ["O", 0.09, -1.86, 0.01], ["Sr", 2.47, 0.05, 0.01], ["Sr", -2.48, -0.04, -0.01], ["Ti", -0.02, -1.98, -1.99], ["Ti", 0.01, 1.99, 1.99], ["Ti", 0.0, -2.0, 2.0], ["Ti", 0.0, 2.01, -2.0], ["O", -1.98, -1.94, -1.84], ["O", 1.97, 1.95, 1.84], ["O", -1.98, -1.95, 1.85], ["O", 1.98, 1.96, -1.86], ["O", 1.95, -1.93, -2.01], ["O", -1.95, 1.94, 2.01]], "+1": [["O", -0.02, 0.01, -1.98], ["O", 0.02, 0.0, 1.98], ["O", 0.09, -1.98, 0.01], ["O", -0.09, 1.98, -0.01], ["Sr", -2.45, -0.03, -0.02], ["Sr", 2.45, 0.04, 0.02], ["Ti", -0.01, -1.96, -1.97], ["Ti", 0.01, 1.96, 1.97], ["Ti", 0.0, -1.98, 1.97], ["Ti", 0.0, 1.98, -1.97], ["O", -1.97, -1.93, -1.84], ["O", 1.98, 1.94, 1.84], ["O", -1.98, -1.94, 1.84], ["O", 1.98, 1.95, -1.84], ["O", 1.95, -1.92, -2.0], ["O", -1.95, 1.93, 2.0]]}}}, "notes": {"on all the methods": ["The perfect crystal gains by a distortion that a defect or a carrier set off in another calculation, so it is probably unstable at 0 K. These numbers count from the undistorted form, and a state whose cell has taken up that distortion comes out too low.", "Charges from +4 to 0 were calculated, in a supercell of 60 atoms whose images lie 9.6 Å apart. There, at one mean-value k-point, away from Γ, VASP relaxed 77 defect structures with PBEsol, and then, with r²SCAN, the best at each charge that the defect held. A relaxation stops, often at its first step in the second functional, once it is predicted to gain under 4 meV more in the first or 8 meV in the second (16 after its first step), and that gain is counted. One that runs out of steps may have up to 50 meV left. The size correction (after Kumagai and Oba) uses a static permittivity taken as over 200. In our DFT code's perturbation theory with r²SCAN a polar vibration is imaginary, at 91i cm⁻¹, so the crystal has no static permittivity of its own, and that vibration is taken as real and very soft. Of the structures in PBEsol, 52 began from random places, at charges of +4, +3, +2, +1 and 0. Where PBEsol left other forms near the best there, the lowest few were relaxed in r²SCAN too. Last, four in PBEsol began from the best structure of a nearby charge. That stage found no clearly lower state that is counted.", "Only its likeliest places and some random ones were calculated, so a lower one may have been missed.", "A guest that takes a host atom's site, and leaves that atom between the others, can count as this defect too, but the search often misses such forms. The values aren't compared with those of the two as separate defects, which may cost less.", "Only the nearest neighbours are listed, so longer bonds may be left out.", "Every value leaves out spin–orbit coupling, which in r²SCAN narrows the host's gap by 0.02 eV (1%).", "The host was relaxed with its symmetry kept. On a coarser k-mesh that both codes took, VASP's gap with the supercell's PAW files differs from our DFT code's in HSE06 by −0.077 eV (−2.3%), and in DD-RSH-CAM by −0.089 eV (−2.1%). The conduction-band bottom is set by our DFT code's gap, so depths below it from VASP's cells would change by as much against VASP's own.", "DD-RSH-CAM's share of exact exchange comes from the electronic permittivity in r²SCAN, and wasn't made self-consistent. Fitted to the screening in the random-phase approximation on r²SCAN's bands, its inverse range is 1.43 Å⁻¹.", "The search can still miss a lower structure. In 91 settled defects of a random sample, twelve further random starting structures at each charge that they held lowered the least energy at some Fermi level by over 0.1 eV in 11, in r²SCAN's first supercell. The median of those falls was 0.4 eV (17% of the gap), and the largest 1.9 eV. Counting unstable charges too, 27 of 424 states fell by over 0.1 eV. This record's values include no such further random structures.", "To scale any error here, 0.1 eV is 3% of this crystal's gap in HSE06. The tests and other runs of ours that the methods' notes cite mostly used earlier builds of the programs."], "on r²SCAN": ["Aligned by the mean electrostatic potential, HSE06's valence-band top lies 0.70 eV below r²SCAN's, and its conduction-band bottom 0.39 eV above r²SCAN's, whose gap is 2.24 eV with the supercell's settings. Unless it is said below, a deep level stays put while those edges move, so its depth changes by that edge's shift.", "With r²SCAN, VASP also relaxed the states that are stable or nearly so in a larger supercell, of 130 atoms whose images lie 12.4 Å apart, and corrected them likewise. That changed their energies by +0.07 eV at +4, +0.03 eV at +3, 0.00 eV at +2, −0.02 eV at +1, −0.02 eV at +1 with the electron trapped and −0.13 eV at 0. The results include those changes, while the structures and the relaxation that follows a capture are the first cell's. Any other charge takes the change of the nearest one that was repeated without a trapped carrier. Counting from the valence-band top, the first cell alone gave (+4/+3) at 0.67 eV; (+3/+2) at 0.93 eV; (+2/+1) at 2.58 eV; (+1/0) not settled.", "At the level (+2/+1) the electron is localised on a single Ni (one with 4 O neighbours). Its energy is taken from the orbital that it fills, in the distorted cell with that orbital empty, since r²SCAN would spread it out, and moves with the conduction-band bottom from r²SCAN to HSE06. The level (+1/0) isn't given: a further electron may well be held like the one before it, but this method can't show how deeply. It isn't known whether the defect can turn negative.", "At a charge of +2, it has 4 O at 1.86 Å. At a charge of +3, with one unpaired electron and 48% of the atoms' spin on one Ni, it has 4 O at 1.77 to 1.85 Å. At a charge of +4, with two unpaired electrons, it has 4 O at 1.79 Å. At a charge of +1 the defect has the localised electron. 64% of its orbital is on one Ni, with 32% in all on four O nearby. The Ni's 4 bonds to O, of 1.86 Å, lengthen by 0.12 Å.", "At a charge of 0 it or the atoms near it can rearrange, but the best such structure that was found misses being stable by 0.19 eV where it comes nearest: it has 3 O at 1.82 to 1.93 Å.", "At a charge of +3 the defect can capture an electron from the conduction-band bottom, which frees 2.44 eV. The atoms then move, by 1.5 amu^½ Å in mass-weighted distance, and give 0.80 eV to phonons, so the emission peaks at 1.64 eV. Of that relaxation, 0.40 eV is the correction for the cell's size, mostly for the ions' polarisation beyond it. The motion and its forces are only those within the cell. By the forces that set off that motion, the phonons' mean energy is 79 meV, and so the Huang–Rhys factor is 10. That makes the band 0.59 eV wide at half its height in the cold, and 0.62 eV at 300 K. The two states' parabolas cross 0.84 eV up, which is the classical barrier to capture without light. Any error in HSE06's gap passes into these energies. Stiff modes rule the phonons' mean energy, so the Huang–Rhys factor is a lower bound. This isn't the light of a transition within Ni's own d or f shells, which wasn't calculated. In our tests of an earlier version of this method in GaN, emission peaks were 0.15 to 0.9 eV too low, or 4 to 26% of its gap.", "Where Ni has a partly filled d or f shell, its levels are less sure, since r²SCAN misplaces such a shell.", "These further numbers aren't settled. By r²SCAN's own states, at +4, +3, +2, +1 and 0, without the trapped one, (+1/0) lies 0.06 eV inside the conduction band.", "These numbers aren't settled, and are only for information. With the Fermi level at the valence-band top, the formation energy came out at 3.77 eV or less at a charge of 0. A bound isn't a run's energy, but that of the next charge with a weakly bound carrier added.", "With the Fermi level less than 1.06 eV above the valence-band top its energy is below zero, so it would form until it had pushed the Fermi level back.", "The level (+4/+3) lies inside r²SCAN's own valence band, and would leave the gap if it moved with that edge to HSE06's. In such a compound of Ti, HSE06's gap may be too wide as well as too narrow, and the levels' depths err with it. The edges' error also passes into the formation energies of charged states, and of those with a shallow or localised carrier.", "The chemical potentials rest on energies at 0 K in r²SCAN, by our DFT code, of the elements, the host and any competing phases, each relaxed within its symmetry and searched for lower magnetic states in small cells. Those phases were picked from lists of known and predicted crystals by earlier calculations and learned potentials' estimates, so one may have been missed. Unmeasured cells that seem to be only the host with a little of the guest weren't counted.", "No charge more positive than +4 was calculated, though it may reach one, so a level may be missing, and the formation energy too high."], "on HSE06": ["Our DFT code then relaxed the perfect cell and eight of the defect's structures in HSE06, on the same lattice. The perfect cell's atoms hardly moved. The valence-band top is the perfect cell's highest level, moved by HSE06's step from its k-point to the true top, and the gap of 3.3 eV is HSE06's by our DFT code.", "At each structure's end our DFT code searched for a lower electronic state, with the net spin free. The atoms were held in that search, so it can miss a state that is lower only once they have moved. For the states that count it found none more than 0.03 eV lower.", "At a charge of +4 the defect was also relaxed from the structure and spin that it has in DD-RSH-CAM, which gave the state that counts, whose gain on relaxing is from there. At a charge of 0 the defect was also relaxed from the structure and spin that it has in DD-RSH-CAM, which gave no clearly lower state that it holds tightly.", "With r²SCAN, VASP also relaxed the states that are stable or nearly so in a larger supercell, of 130 atoms whose images lie 12.4 Å apart, and corrected them likewise. That changed their energies by +0.07 eV at +4, +0.03 eV at +3, 0.00 eV at +2, −0.02 eV at +1 and −0.13 eV at 0. HSE06 wasn't run in that cell, and its energies at those charges are given the same changes. Any other charge takes the change of the nearest one that was repeated without a trapped carrier. Where its own electron is spread and not trapped, that state takes the change of the one without it.", "As the Fermi level rises through the gap, the defect's charge goes from +4 to +3, then +2, then +1, then 0. (+4/+3) lies 0.34 eV above the valence-band top and 3.00 eV below the conduction-band bottom. (+3/+2) lies 0.57 eV above the valence-band top and 2.76 eV below the conduction-band bottom. (+2/+1) lies 2.67 eV above the valence-band top and 0.66 eV below the conduction-band bottom. (+1/0) isn't settled: at a charge of 0, a further electron may well be held like the one before it, but this method can't show by how much. It isn't known whether the defect can turn negative.", "Counting from the valence-band top, the study from r²SCAN's energies, in the same gap, has (+4/+3) at 0.63 eV; (+3/+2) at 0.90 eV; (+2/+1) at 2.56 eV; (+1/0) not settled. That study's energy at a charge of +1 isn't plain r²SCAN's, whose self-interaction tends to spread a carrier. The trapped electron's energy is taken from its orbital, as calculated in the same structure without that carrier.", "At a charge of +2, it has 4 O at 1.85 Å. At a charge of +3, with one unpaired electron and 61% of the atoms' spin on one Ni, it has 4 O at 1.75 to 1.84 Å. At a charge of +1, with one unpaired electron and 79% of the atoms' spin on one Ni, it has 4 O at 2.01 Å. At a charge of +4, with two unpaired electrons and 68% of the atoms' spin on one O and one Ni, it has 4 O at 1.75 to 1.84 Å.", "At a charge of 0 it can rearrange, but the best such structure that was found misses being stable by 0.72 eV where it comes nearest: it has 3 O at 1.81 to 1.95 Å.", "The defect's own relaxation in HSE06 gained 0.05 eV at +4, 0.05 eV at +3, 0.03 eV at +2, 0.03 eV at +1 and 0.03 eV at 0. With self-interaction taken out, the study in r²SCAN traps an electron 0.78 eV from the conduction-band bottom, at a charge of +1. Methods can differ by half an eV or more on such a carrier, even on one structure.", "At a charge of +1 the defect can capture a hole from the valence-band top, which frees 2.67 eV. The atoms then move, by 1.7 amu^½ Å in mass-weighted distance, and give 1.50 eV to phonons, so the emission peaks at 1.17 eV. Of that relaxation, 0.38 eV is the correction for the cell's size, mostly for the ions' polarisation beyond it. The motion and its forces are only those within the cell. By the forces that set off that motion, the phonons' mean energy is 64 meV, and so the Huang–Rhys factor is 23. That makes the band 0.73 eV wide at half its height in the cold, and 0.79 eV at 300 K. The two states' parabolas cross 0.23 eV up, which is the classical barrier to capture without light. Any error in HSE06's gap passes into these energies. Stiff modes rule the phonons' mean energy, so the Huang–Rhys factor is a lower bound. This isn't the light of a transition within Ni's own d or f shells, which wasn't calculated. This hybrid's light, as it's calculated here, wasn't checked against measurement.", "Where Ni has a partly filled d or f shell, its levels are less sure, since its starting structures and spins come from semilocal functionals, and a hybrid too can misplace such a shell.", "These further numbers aren't settled. By HSE06's own states, at +4, +3, +2, +1 and 0, (+1/0) lies 0.72 eV inside the conduction band.", "The charge +3 is stable by only 0.11 eV, which is within this method's error, so it may not be stable at all. In such a compound of Ti, HSE06's gap may be too wide as well as too narrow, and the levels' depths err with it.", "The search can miss holes that are trapped on separate anions, and the hybrid was given a further start for them only where its notes say so, on one choice of atoms. So a state with several holes may lie lower than any here, by some tenths of an eV or more, which would move or add levels on the valence band's side."], "on DD-RSH-CAM": ["Our DFT code then relaxed the perfect cell and seven of the defect's structures in DD-RSH-CAM, on the same lattice. The perfect cell's atoms hardly moved. The valence-band top is the perfect cell's highest level, moved by DD-RSH-CAM's step from its k-point to the true top, and the gap of 4.3 eV is DD-RSH-CAM's by our DFT code. DD-RSH-CAM's share of exact exchange falls from 100% at short range to 18% at long range, which is the inverse of the crystal's electronic permittivity, and is half way between at 0.3 Å. Where a band edge is made of d levels whose shell isn't full, DD-RSH-CAM's gap can be far too wide: by 1 to 3 eV in the monoxides from MnO to NiO (Liu et al., 2020, J. Phys.: Condens. Matter 32, 015502). In our tests it is 0.7 eV too wide in TiO₂, whose shell is empty, and in LiCoO₂, whose cobalt has no moment, it is 6.5 eV where HSE06 gives 4.2.", "At each structure's end our DFT code searched for a lower electronic state, with the net spin free. The atoms were held in that search, so it can miss a state that is lower only once they have moved. At a charge of +2 it found a state 0.04 eV lower, with a net moment of 0.0 μB, which isn't counted, since its own run didn't stay in it. At a charge of 0 the state that counts is that search's, with opposed moments and no net spin, and lies 2.13 eV below the state with no net spin from which the search began, which is part of its gain on relaxing.", "At a charge of +4 the defect was also relaxed from the structure and spin that it has in HSE06, which gave no clearly lower state that it holds tightly.", "With r²SCAN, VASP also relaxed the states that are stable or nearly so in a larger supercell, of 130 atoms whose images lie 12.4 Å apart, and corrected them likewise. That changed their energies by +0.07 eV at +4, +0.03 eV at +3, 0.00 eV at +2, −0.02 eV at +1 and −0.13 eV at 0. DD-RSH-CAM wasn't run in that cell, and its energies at those charges are given the same changes. Any other charge takes the change of the nearest one that was repeated without a trapped carrier. Where its own electron is spread and not trapped, that state takes the change of the one without it.", "As the Fermi level rises through the gap, the defect's charge goes from +4 to +3, then +2, then +1, then 0. (+4/+3) lies 0.98 eV above the valence-band top and 3.29 eV below the conduction-band bottom. (+3/+2) lies 1.07 eV above the valence-band top and 3.20 eV below the conduction-band bottom. (+2/+1) lies 3.15 eV above the valence-band top and 1.12 eV below the conduction-band bottom. (+1/0) lies 3.91 eV above the valence-band top and 0.36 eV below the conduction-band bottom. No negative state was found to be stable in the gap.", "Counting from the valence-band top, the study from r²SCAN's energies, in HSE06's gap of 3.3 eV, has (+4/+3) at 0.63 eV; (+3/+2) at 0.90 eV; (+2/+1) at 2.56 eV; (+1/0) not settled. That puts (+4/+3) 2.70 eV, (+3/+2) 2.44 eV and (+2/+1) 0.78 eV below HSE06's conduction-band bottom. That study's energy at a charge of +1 isn't plain r²SCAN's, whose self-interaction tends to spread a carrier. The trapped electron's energy is taken from its orbital, as calculated in the same structure without that carrier.", "At a charge of +2, it has 4 O at 1.84 Å. At a charge of +3, with one unpaired electron and 83% of the atoms' spin on one Ni, it has 4 O at 1.76 to 1.82 Å. At a charge of +1, with one unpaired electron and 83% of the atoms' spin on one Ni, it has 4 O at 2.00 Å. At a charge of +4, with two unpaired electrons and 83% of the atoms' spin on one Ni and one O, it has 4 O at 1.76 to 1.82 Å. At a charge of 0, it has 4 O at 1.99 to 2.04 Å.", "The defect's own relaxation in DD-RSH-CAM gained 0.90 eV at +4, 0.10 eV at +3, 0.08 eV at +2, 0.08 eV at +1 and 2.23 eV at 0. With self-interaction taken out, the study in r²SCAN traps an electron 0.78 eV from the conduction-band bottom, at a charge of +1. Methods can differ by half an eV or more on such a carrier, even on one structure.", "At a charge of +1 the defect can capture a hole from the valence-band top, which frees 3.15 eV. The atoms then move, by 1.7 amu^½ Å in mass-weighted distance, and give 1.52 eV to phonons, so the emission peaks at 1.63 eV. Of that relaxation, 0.37 eV is the correction for the cell's size, mostly for the ions' polarisation beyond it. The motion and its forces are only those within the cell. By the forces that set off that motion, the phonons' mean energy is 66 meV, and so the Huang–Rhys factor is 23. That makes the band 0.75 eV wide at half its height in the cold, and 0.81 eV at 300 K. The two states' parabolas cross 0.43 eV up, which is the classical barrier to capture without light. Any error in DD-RSH-CAM's gap passes into these energies. Stiff modes rule the phonons' mean energy, so the Huang–Rhys factor is a lower bound. This isn't the light of a transition within Ni's own d or f shells, which wasn't calculated. This hybrid's light, as it's calculated here, wasn't checked against measurement.", "Where Ni has a partly filled d or f shell, its levels are less sure, since its starting structures and spins come from semilocal functionals, and a hybrid too can misplace such a shell. No run was made at a negative charge, since the search stops where PBEsol shows no level of the defect's own for more electrons, so such a state isn't ruled out.", "The charge +3 is stable by only 0.05 eV, which is within this method's error, so it may not be stable at all.", "The search can miss holes that are trapped on separate anions, and the hybrid was given a further start for them only where its notes say so, on one choice of atoms. So a state with several holes may lie lower than any here, by some tenths of an eV or more, which would move or add levels on the valence band's side.", "No charge more positive than +4 was calculated, though it may reach one, so a level may be missing, and the formation energy too high."]}, "run_times": ["HSE06 single point, with a search for lower states, in our DFT code, 2 runs (60 to 61 atoms): 144 to 207 s each on 8 vCPUs (AMD EPYC, Intel Xeon).", "HSE06 relaxation, with a search for lower states, in our DFT code, 9 runs (60 to 61 atoms): 83 to 4,022 s each on 8 vCPUs (AMD EPYC, Intel Xeon).", "HSE06 band edges of the host in our DFT code (5 atoms): 6 s on 16 vCPUs (AMD EPYC).", "DD-RSH-CAM single point, with a search for lower states, in our DFT code, 2 runs (60 to 61 atoms): 174 to 386 s each on 8 vCPUs (AMD EPYC).", "DD-RSH-CAM relaxation, with a search for lower states, in our DFT code, 9 runs (60 to 61 atoms): 120 to 5,536 s each on 8 vCPUs (AMD EPYC, Intel Xeon).", "DD-RSH-CAM band edges of the host in our DFT code (5 atoms): 7 s on 16 vCPUs (AMD EPYC).", "HSE06 single point of a reference in our DFT code (1 atoms): 104 s on 8 vCPUs (AMD EPYC).", "r²SCAN single point, with a search for lower states, in our DFT code, 5 runs (60 to 61 atoms): 43 to 210 s each on 8 vCPUs (AMD EPYC, Intel Xeon).", "r²SCAN single point of a reference in our DFT code (1 atoms): 5 s on 8 vCPUs (AMD EPYC).", "G₀W₀ of the host in our DFT code (5 atoms): 16 s on 16 vCPUs (Intel Xeon).", "G₀W₀ of a doped supercell in our DFT code (61 atoms): 142 s on 16 vCPUs (Intel Xeon)."]}